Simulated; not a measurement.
{"formula": "K2Ba(SO4)2", "space_group": "R-3m", "property": "Bader charges", "method": {"name": "r²SCAN, with Bader's analysis of the density", "program": "our DFT code", "known_error": "In our tests on over 100 crystals, our DFT code's and VASP's mean charges of an element differed by 0.01 e in the median, and by about 0.3 e at most, in perchlorates, where our DFT code's match a calculation with all the electrons."}, "notes": ["A Bader charge is not an oxidation state: in a salt it's usually smaller, and in an alloy it also counts how the atoms share the space.", "Our own script averages the atoms' charges, and gives any maximum of the density on a bond between two like atoms of a non-metal or metalloid to those atoms.", "The remaining notes are on the crystal's structure and ground state.", "The gap in r²SCAN is typically 20 to 30% too narrow, by our tests."], "values": {"mean_charges_e": {"K": 0.89, "Ba": 1.7, "S": 4.06, "O": -1.45}, "mean_basin_volumes_Å3": {"K": 18.2, "Ba": 23.4, "S": 3.5, "O": 15.4}}, "structure": {"cell": {"a": 5.531, "c": 21.504}, "sites": [["K", "6c", 0, 0, 0.202], ["Ba", "3a", 0, 0, 0], ["S", "6c", 0, 0, 0.4071], ["O", "6c", 0, 0, 0.3381], ["O", "18h", 0.1461, 0.8539, 0.5698]], "relaxed_in": "r²SCAN", "starting_structure": "a calculated one, made by putting other elements into a structure from the Materials Project or the Crystallography Open Database and relaxing it with the learned potential PET-OMat"}, "ground_state": {"method": "r²SCAN", "program": "our DFT code", "energy_above_hull_meV_per_atom": 0, "magnetic_order": "none"}, "run_times": {"this_property": ["Our DFT code, r²SCAN single point with Bader charges (13 atoms, 196 k-points): 29 s on 4 vCPUs (Intel Xeon)."]}}